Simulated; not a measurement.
{"formula": "Cs2Rb2HgSb2", "space_group": "R-3m", "property": "orbital make-up of the electronic states", "method": {"name": "r²SCAN+rVV10, with Löwdin's projections of the states", "program": "our DFT code", "known_error": "In our tests on 61 crystals, our DFT code and VASP agreed within 0.05 eV on a centre and 1 point on a share nine times in ten, but another choice of orbitals often changes a share by 10 to 60% of itself, and typically moves a centre by 0.1 eV, or by 0.3 for an early metal's d and 0.7 for a metal's p."}, "notes": ["Our DFT code projects the states on free atoms' orbitals, made orthogonal by Löwdin's method, and our own script averages over energy, so counts and shares are approximate.", "A shell's centre is the mean energy of the middle 80% of its filled states, over all its element's atoms, and its marks are the means around their 10% and 90% points. Its count includes its share of the bonds, so a formally empty shell has one too.", "Energies are from the valence-band top, and states are counted down to −17 eV. A shell may have gaps between its marks, so its centre is a mean and needn't be a level. Weight in a distant band can pull a mark far out, and the centre too.", "The shares of the highest filled and the lowest empty state are means over any states that are degenerate with them. Those within 0.3 eV can differ, since a flatter band nearby can outweigh that state.", "The empty d shell of Cs isn't projected on, so the other atoms' shares take in part of that weight.", "These states are calculated without spin–orbit coupling, which would split Cs 5p, Hg 5d, Rb 4p and Sb 5p.", "The remaining notes are on the crystal's structure and ground state.", "Without spin–orbit coupling, a narrow gap in r²SCAN+rVV10 of a compound of Sb, Te, Hg or Tl can be too wide as well as too narrow."], "caution": "Some of these results are doubtful; see the notes after them.", "structure": {"cell": {"a": 6.261, "c": 31.573}, "sites": [["Cs", "6c", 0, 0, 0.205], ["Rb", "6c", 0, 0, 0.3782], ["Hg", "3a", 0, 0, 0], ["Sb", "6c", 0, 0, 0.0841]], "relaxed_in": "r²SCAN+rVV10", "starting_structure": "a calculated one from the Open Quantum Materials Database"}, "values": {"filled_shells": {"Cs 5p": {"electrons_per_atom": 6.0, "centre_eV": -9.53, "lower_mark_eV": -9.8, "upper_mark_eV": -9.2}, "Rb 4p": {"electrons_per_atom": 6.0, "centre_eV": -12.19, "lower_mark_eV": -12.3, "upper_mark_eV": -12.1}, "Hg 5d": {"electrons_per_atom": 9.9, "centre_eV": -7.12, "lower_mark_eV": -7.8, "upper_mark_eV": -6.8}, "Sb 5s": {"electrons_per_atom": 1.8, "centre_eV": -7.99, "lower_mark_eV": -9.5, "upper_mark_eV": -5.3}, "Sb 5p": {"electrons_per_atom": 4.6, "centre_eV": -0.79, "lower_mark_eV": -2.9, "upper_mark_eV": -0.2}}, "shares_within_0.3_eV_of_the_valence_band_top_percent": {"Sb 5p": 90, "Hg 5d": 1, "the rest": 8}, "shares_within_0.3_eV_of_the_conduction_band_bottom_percent": {"Sb 5s": 19, "Sb 5p": 10, "Hg 5d": 1, "the rest": 70}, "shares_of_the_highest_filled_state_percent": {"Sb 5p": 94, "Hg 5d": 1, "the rest": 5}, "shares_of_the_lowest_empty_state_percent": {"Sb 5s": 21, "Sb 5p": 5, "Hg 5d": 1, "the rest": 72}}, "ground_state": {"method": "r²SCAN+rVV10", "program": "our DFT code", "energy_above_hull_meV_per_atom": 5, "magnetic_order": "none"}, "notes_on_the_results": {"notes": ["The highest energy at which Cs 5p holds most of the states is −9.32 eV, and the next band begins 0.05 eV above that. The highest energy at which Rb 4p holds most of the states is −12.12 eV, and the next band begins 2.20 eV above that.", "The rest of the states lies in shells that aren't named, such as most elements' outer s, or in no orbital, as between the atoms. At the conduction-band bottom it is so large that the named shells are a poor description. Most metals' empty p shells aren't projected on, so their neighbours' counts and shares take in part of that weight."]}, "run_times": {"this_property": ["Our DFT code, r²SCAN+rVV10 single point with density of states (7 atoms, 5×5×5 k-mesh, 11×11×11 k-mesh for the density of states): 28 s on 16 vCPUs (Intel Xeon)."]}}